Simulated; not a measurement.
{"material": "amorphous Sc₂Si₂O₇ on GaN", "family": "amorphous insulators on GaN and silicon carbide", "design": {"channel": "GaN", "host": "Si", "guest": "Sc", "share": 0.5, "nitrogen": 0}, "what": "one cell of amorphous Sc₂Si₂O₇", "formula": "Sc20O70Si20", "method": "Quenched from the melt with the learned potential PET-MAD, which also gave the vibrations, and relaxed with its cell in r²SCAN (our DFT code). The gap with vibrations is from one snapshot, so its difference from the gap at rest is noisy. A gap is at Γ. It passes over one filled level for every 20 anions, and up to as many empty ones that are spread over fewer than ten atoms. The optical permittivity is from r²SCAN in VASP.", "check_against_measurements": {"summary": "Barriers for holes were compared with 18 photoemission values from three groups, mostly of simple oxides on GaN. A change of insulator within one group's values was 0.63 eV off, against 1.03 eV for predicting no change, but among the metal oxides alone it was hardly better than predicting no change. Barriers for electrons failed the same check (1.6 eV off, no better than no change), and oxynitrides, the interface's own dipole and the other properties are unchecked.", "properties": {"barrier for holes": {"bar": "missed, with an error in a change of 0.63 eV, where 0.5 was allowed and predicting no change gives 1.03", "least_change_taken_as_resolved": "0.65 eV"}}, "failed": {"barrier for electrons": "an error in a change of 1.63 eV, against a bar of 0.50 and 1.60 for predicting no change"}}, "known_limit": "Against 12 measured cases on GaN and SiC, ten of this method's conduction edges were within about 0.8 eV, as often high as low. MgO's was about 3 eV too low, and that of an oxide of Al and Ti 1.5 eV too high. So a change in the barrier for electrons between insulators was no better than predicting none.", "caveats": ["By our own rule, a cell is partly crystallised if its cations' strongest Bragg peak is over half a perfect crystal's. Glassy ones have 0.15 to 0.4 of it, and some lie between.", "The hybrid's gaps of these glasses can miss those of real films by about 2 eV either way. Silica's is 9.9 eV against a measured 8.9 (Afanas'ev and Stesmans, 2000), and MgO's barriers on GaN are 2.3 eV for holes and 0.1 for electrons, against a measured 1.2 and 2.8 (Supardan and colleagues, 2019)."], "quench_ps": 13.8, "partly_crystallised": false, "density_g_cm3": 2.739, "optical_permittivity_zz": 2.879, "gap_ev": {"r2scan": 4.924, "hse06": 6.26, "dielectric_dependent_pbe0": 7.798, "dielectric_dependent_pbe0_with_vibrations": 7.525}, "cations": {"Sc": {"anions_around": 5.35, "median_bond_angstrom": 2.092}, "Si": {"anions_around": 4.05, "median_bond_angstrom": 1.627}}, "largest_force_left_ev_angstrom": 0.043, "structure_from_learned_potential": {"lattice_angstrom": [[11.648, 0.0, 0.0], [0.0, 11.648, 0.0], [0.0, 0.0, 11.648]], "sites_fractional": [["O", 0.0042, 0.0499, 0.2692], ["O", 0.395, 0.3351, 0.0141], ["O", 0.3705, 0.777, 0.0858], ["O", 0.2107, 0.8101, 0.9183], ["O", 0.4798, 0.3492, 0.3891], ["Sc", 0.0596, 0.8843, 0.908], ["O", 0.1808, 0.3668, 0.0711], ["O", 0.6913, 0.5568, 0.3241], ["O", 0.5872, 0.3474, 0.1855], ["Si", 0.02, 0.4086, 0.3393], ["O", 0.6352, 0.822, 0.96], ["Sc", 0.5865, 0.4212, 0.0309], ["O", 0.6869, 0.0113, 0.1551], ["O", 0.2582, 0.9229, 0.477], ["Sc", 0.556, 0.299, 0.7317], ["O", 0.2982, 0.3799, 0.5007], ["Sc", 0.3799, 0.0466, 0.4869], ["Si", 0.729, 0.4886, 0.8271], ["Sc", 0.6671, 0.7429, 0.8056], ["Si", 0.846, 0.9268, 0.7339], ["Sc", 0.513, 0.5917, 0.6291], ["O", 0.8204, 0.4956, 0.5109], ["O", 0.0033, 0.2478, 0.9038], ["Sc", 0.0295, 0.145, 0.7235], ["O", 0.8897, 0.4443, 0.306], ["O", 0.5903, 0.4429, 0.8286], ["O", 0.0361, 0.2748, 0.2935], ["O", 0.0449, 0.4002, 0.4753], ["O", 0.9524, 0.979, 0.6655], ["O", 0.0659, 0.3041, 0.6656], ["O", 0.0927, 0.1302, 0.0814], ["Sc", 0.6387, 0.8808, 0.564], ["O", 0.3034, 0.1941, 0.1717], ["O", 0.705, 0.3416, 0.389], ["O", 0.4709, 0.5924, 0.4644], ["O", 0.9656, 0.5486, 0.0255], ["Si", 0.8956, 0.6495, 0.9661], ["Si", 0.4268, 0.3261, 0.5211], ["Si", 0.9523, 0.1664, 0.3228], ["O", 0.3642, 0.5891, 0.6973], ["Si", 0.0521, 0.6755, 0.7457], ["O", 0.2133, 0.6546, 0.1052], ["O", 0.7245, 0.9993, 0.7039], ["O", 0.062, 0.8746, 0.4177], ["O", 0.4253, 0.241, 0.8089], ["Si", 0.1056, 0.1671, 0.9488], ["O", 0.1068, 0.495, 0.2775], ["Sc", 0.5845, 0.9811, 0.3139], ["Si", 0.3023, 0.3266, 0.1253], ["O", 0.5046, 0.4062, 0.6046], ["O", 0.1424, 0.0981, 0.5998], ["O", 0.7584, 0.2089, 0.0436], ["O", 0.9194, 0.1679, 0.4561], ["Si", 0.1856, 0.8945, 0.3589], ["Sc", 0.0998, 0.9268, 0.5754], ["O", 0.865, 0.9209, 0.8715], ["Si", 0.2923, 0.1062, 0.2775], ["Si", 0.7743, 0.4647, 0.3809], ["Sc", 0.5801, 0.6758, 0.3597], ["O", 0.0577, 0.9041, 0.0765], ["O", 0.8629, 0.1734, 0.7432], ["O", 0.0897, 0.0507, 0.8667], ["Si", 0.7324, 0.1415, 0.7166], ["Si", 0.2773, 0.7195, 0.9902], ["O", 0.8531, 0.7509, 0.0495], ["Si", 0.3332, 0.3004, 0.8883], ["O", 0.4019, 0.6366, 0.26], ["O", 0.886, 0.035, 0.0878], ["O", 0.1516, 0.5851, 0.7799], ["Si", 0.2854, 0.5508, 0.8002], ["Sc", 0.1578, 0.2599, 0.5208], ["O", 0.5813, 0.8094, 0.2444], ["O", 0.6768, 0.1983, 0.604], ["Sc", 0.3604, 0.4929, 0.3644], ["O", 0.6038, 0.1644, 0.3347], ["O", 0.7477, 0.4189, 0.9564], ["O", 0.2324, 0.2097, 0.9146], ["Sc", 0.7779, 0.8967, 0.0266], ["Sc", 0.8001, 0.6495, 0.5898], ["Si", 0.7783, 0.116, 0.1393], ["Sc", 0.1047, 0.5079, 0.1101], ["Sc", 0.8285, 0.2746, 0.9024], ["Sc", 0.5516, 0.7404, 0.0884], ["O", 0.2322, 0.7794, 0.2934], ["O", 0.9644, 0.6041, 0.6616], ["O", 0.9862, 0.7104, 0.8696], ["O", 0.2844, 0.4158, 0.8288], ["Sc", 0.9522, 0.4251, 0.6292], ["O", 0.6695, 0.1991, 0.8249], ["O", 0.2093, 0.9928, 0.2584], ["Si", 0.0218, 0.0228, 0.1335], ["O", 0.7128, 0.9887, 0.437], ["O", 0.5058, 0.933, 0.4802], ["O", 0.4146, 0.0463, 0.311], ["O", 0.0921, 0.7988, 0.6994], ["Sc", 0.7429, 0.1539, 0.4466], ["O", 0.7987, 0.8018, 0.6897], ["O", 0.6884, 0.5855, 0.707], ["O", 0.784, 0.6152, 0.8842], ["O", 0.6849, 0.7298, 0.4902], ["Si", 0.5904, 0.3008, 0.3124], ["O", 0.8262, 0.4111, 0.7574], ["O", 0.3315, 0.6165, 0.9177], ["Si", 0.3064, 0.713, 0.2014], ["O", 0.2539, 0.1648, 0.3981], ["O", 0.8241, 0.1734, 0.2604], ["O", 0.571, 0.5827, 0.058], ["O", 0.5573, 0.7707, 0.688], ["O", 0.4306, 0.196, 0.5644], ["O", 0.338, 0.4164, 0.2212]]}, "structure_after_r2scan": {"lattice_angstrom": [[11.885, -0.307, 0.289], [-0.307, 11.458, -0.012], [0.289, -0.012, 11.503]], "sites_fractional": [["O", 0.0066, 0.0466, 0.2769], ["O", 0.3903, 0.3395, 0.0107], ["O", 0.3542, 0.7889, 0.0856], ["O", 0.2106, 0.8288, 0.9107], ["O", 0.4878, 0.3503, 0.3875], ["Sc", 0.0579, 0.8867, 0.9073], ["O", 0.1817, 0.3625, 0.076], ["O", 0.7312, 0.5605, 0.315], ["O", 0.5947, 0.3336, 0.1826], ["Si", 0.0345, 0.4112, 0.337], ["O", 0.6272, 0.8074, 0.9716], ["Sc", 0.5792, 0.4136, 0.0313], ["O", 0.6853, 0.0132, 0.1612], ["O", 0.2519, 0.9189, 0.4751], ["Sc", 0.5588, 0.2986, 0.7292], ["O", 0.3082, 0.382, 0.5034], ["Sc", 0.3794, 0.0453, 0.4847], ["Si", 0.7267, 0.4868, 0.8281], ["Sc", 0.6625, 0.7365, 0.8124], ["Si", 0.8401, 0.9268, 0.7425], ["Sc", 0.5212, 0.5986, 0.6154], ["O", 0.8322, 0.4948, 0.5082], ["O", 0.0058, 0.2589, 0.9006], ["Sc", 0.0229, 0.1524, 0.7232], ["O", 0.9049, 0.4245, 0.3047], ["O", 0.5894, 0.4398, 0.8354], ["O", 0.0549, 0.2709, 0.3077], ["O", 0.0612, 0.4187, 0.472], ["O", 0.9483, 0.9822, 0.6713], ["O", 0.0619, 0.311, 0.6578], ["O", 0.0794, 0.1364, 0.0814], ["Sc", 0.6337, 0.8832, 0.568], ["O", 0.3004, 0.1823, 0.1613], ["O", 0.708, 0.3424, 0.3877], ["O", 0.4932, 0.5941, 0.4429], ["O", 0.9533, 0.5366, 0.0196], ["Si", 0.8891, 0.6435, 0.9702], ["Si", 0.4317, 0.3287, 0.5219], ["Si", 0.958, 0.1646, 0.3305], ["O", 0.3665, 0.5917, 0.6776], ["Si", 0.0546, 0.6793, 0.7484], ["O", 0.1984, 0.6564, 0.086], ["O", 0.7226, 0.996, 0.712], ["O", 0.0545, 0.8747, 0.4259], ["O", 0.4173, 0.2526, 0.8], ["Si", 0.0985, 0.1752, 0.9472], ["O", 0.1099, 0.5031, 0.2596], ["Sc", 0.5809, 0.9778, 0.3153], ["Si", 0.2978, 0.3201, 0.1258], ["O", 0.5115, 0.4107, 0.6036], ["O", 0.1386, 0.1074, 0.5968], ["O", 0.7835, 0.2025, 0.0461], ["O", 0.915, 0.1703, 0.4643], ["Si", 0.1772, 0.8878, 0.3608], ["Sc", 0.0962, 0.934, 0.5797], ["O", 0.8526, 0.917, 0.881], ["Si", 0.2966, 0.099, 0.2741], ["Si", 0.7925, 0.4606, 0.3773], ["Sc", 0.6212, 0.6744, 0.3532], ["O", 0.0598, 0.9025, 0.0784], ["O", 0.8575, 0.1763, 0.7502], ["O", 0.0782, 0.057, 0.865], ["Si", 0.7289, 0.1413, 0.7254], ["Si", 0.2726, 0.7375, 0.9795], ["O", 0.8481, 0.742, 0.0592], ["Si", 0.3287, 0.3115, 0.8845], ["O", 0.3757, 0.635, 0.2428], ["O", 0.8849, 0.0164, 0.1032], ["O", 0.1562, 0.5958, 0.7763], ["Si", 0.2882, 0.5652, 0.79], ["Sc", 0.1614, 0.2665, 0.5117], ["O", 0.588, 0.803, 0.2422], ["O", 0.6788, 0.1935, 0.6098], ["Sc", 0.3724, 0.4956, 0.3587], ["O", 0.6046, 0.1597, 0.3434], ["O", 0.741, 0.4172, 0.9584], ["O", 0.226, 0.2161, 0.9076], ["Sc", 0.7659, 0.8823, 0.0409], ["Sc", 0.8057, 0.6502, 0.5927], ["Si", 0.7888, 0.1105, 0.1455], ["Sc", 0.0949, 0.5004, 0.092], ["Sc", 0.8325, 0.2829, 0.9031], ["Sc", 0.5249, 0.7287, 0.0993], ["O", 0.207, 0.7669, 0.2935], ["O", 0.969, 0.609, 0.6627], ["O", 0.9867, 0.7085, 0.8754], ["O", 0.2838, 0.4314, 0.8342], ["Sc", 0.9557, 0.4301, 0.6239], ["O", 0.6618, 0.201, 0.8318], ["O", 0.2085, 0.9855, 0.2585], ["Si", 0.019, 0.0184, 0.1383], ["O", 0.7112, 0.9841, 0.4339], ["O", 0.5034, 0.9344, 0.4861], ["O", 0.4145, 0.0391, 0.3039], ["O", 0.0925, 0.8097, 0.7077], ["Sc", 0.7425, 0.1533, 0.447], ["O", 0.7972, 0.7989, 0.6955], ["O", 0.6875, 0.5828, 0.7066], ["O", 0.7818, 0.6157, 0.884], ["O", 0.6898, 0.7271, 0.4993], ["Si", 0.5959, 0.2968, 0.3138], ["O", 0.8236, 0.4141, 0.7541], ["O", 0.3372, 0.6447, 0.8996], ["Si", 0.2807, 0.7089, 0.1934], ["O", 0.2641, 0.1627, 0.3964], ["O", 0.8354, 0.1718, 0.2657], ["O", 0.5611, 0.573, 0.0745], ["O", 0.5588, 0.7672, 0.6941], ["O", 0.4334, 0.1963, 0.5637], ["O", 0.3373, 0.3989, 0.2304]]}, "run_times": ["r²SCAN and HSE06 on the channel's crystal in our DFT code (4 atoms): 11 s on 16 vCPUs (Intel Xeon).", "melt, quench and vibrations of the glass with PET-MAD, 6 runs (110 atoms): 1,724 to 2,504 s each on 4 vCPUs (AMD EPYC).", "r²SCAN relaxation of the glass in our DFT code, 6 runs (110 atoms): 144 to 370 s each on 16 vCPUs (AMD EPYC, Intel Xeon).", "levels of the glass in our DFT code, once with HSE06 and twice with dielectric-dependent PBE0, 6 runs (110 atoms): 204 to 1,012 s each on 16 vCPUs (AMD EPYC).", "melt and quench of the insulator on the channel with PET-MAD, 10 runs (298 atoms): 1,475 to 3,353 s each on 16 vCPUs (AMD EPYC).", "r²SCAN relaxation of the stack in our DFT code, 10 runs (388 atoms): 315 to 712 s each on 16 vCPUs (AMD EPYC, Intel Xeon)."]}